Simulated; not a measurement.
{"molecule": "Cu(hfac)(vtms)", "what": "How (hexafluoroacetylacetonato)(vinyltrimethylsilane)copper ionises, takes up an electron and breaks into ions, in the gas", "formula": "C10H13CuF6O2Si", "ligands": {"hfac": "hexafluoroacetylacetonato", "vtms": "vinyltrimethylsilane"}, "about": "Each species is calculated as one molecule in vacuum, in its lowest form found. Molecules are chosen to fill series, and some have never been made.", "series": ["The ions of Cu(vtms)X, in the gas", "Ions by the loss of X from Cu(vtms)X, in the gas", "Ions by the loss of vtms from Cu(vtms)X, in the gas"], "method": {"program": "PySCF 2.15.1, with density fitting. Our own code converges most of its orbitals, by direct minimisation, moves the atoms, and does some of its sums in a faster order.", "structures": "Relaxed in ωB97X-D3(BJ) and def2-TZVP (def2-SVP on C and H past 12 atoms), with core potentials beyond Kr, and with diffuse s and p functions for an anion. Differences of its forces gave the harmonic vibrations. Hirshfeld's charges and spins rest on spherical, spin-restricted Hartree–Fock atoms in their ground configurations, with fractional fillings.", "search": "A neutral's shapes, conformers and spins were searched with the learned potential OrbMol-v2, and then with DFT. Each ion was relaxed in its likely spins, first in def2-SVP, from the neutral's structure, from forms that the potential proposed and, with up to 8 atoms, from stretched and bent ones. It's the lowest form that any start reached, even if its bonds changed. Other isomers weren't searched for, and may lie lower.", "energies": "Differences of single points on those structures, with all electrons and scalar relativity (X2C), in x2c-TZVPPall with diffuse s, p and d functions (on H, x2c-TZVPall with a diffuse s). Each electronic state is the lowest found in ωB97X-D3(BJ), and the other methods start from it. Open shells are unrestricted, and so is a singlet where that was found to lower it. The main method is ωB97M-V, whose VV10 term is added after convergence, and B2GP-PLYP is a double hybrid. Each species has the spin that is lowest in ωB97M-V, unless all three other functionals put another lower. PBE0, and r²SCAN more so, tend to spread a hole or an extra electron too widely, which makes such ions too stable. An anion counts only if it holds its electron, in ωB97M-V and at its own structure, since the energy of one that doesn't depends on the basis.", "shared_terms": "Every method's value includes the same spin–orbit shift, from two-component X2C with Boettger's screening, in a split-valence basis, with 30% exact and 70% non-collinear Slater exchange, whose spin part is scaled where a transition metal's spin would otherwise change. In tests that scaling itself lowered a state by up to 0.14 eV (2% of an ionisation energy), and which states had it isn't recorded. The shift can also miss much of a degenerate level's lowering, which matters most in small radicals of heavy metals. Adiabatic values and thresholds are for 0 K, with the same unscaled zero-point energies. Vertical ones have none. An affinity is positive where the anion lies below the neutral.", "neutrals_whose_search_was_refined_in_PBE0-D3(BJ)_in_dft": ["Cu(hfac)(vtms)", "Cu(vtms)", "hfac", "Cu(hfac)", "SiMe3(vinyl)"]}, "checks_against_measurements": ["On 24 measured vertical ionisation energies of transition metals' compounds (d⁰ and d¹⁰ halides and oxides, metallocenes and two carbonyls), ωB97M-V is off by a mean of 0.22 eV (2.3%), which passes the limit of 5% that was set beforehand, as do its trends. It had no case like this one, so this counts as unchecked.", "On 23 measured adiabatic ionisation energies of transition metals' compounds (small oxides, carbonyls, Cp compounds and three monofluorides), ωB97M-V is off by a mean of 0.22 eV (2.9%), which passes the limit of 5% that was set beforehand, as do its trends. It had no case like this one, so this counts as unchecked.", "On 36 measured adiabatic electron affinities of transition metals' compounds (mostly oxides and carbonyls, with only two halides), ωB97M-V is off by a mean of 0.20 eV (9.8%), which passes the limit of 12% that was set beforehand, as do its trends. It had no case like this one, so this counts as unchecked.", "On 14 measured vertical detachment energies (two thirds of them of metal halides' closed-shell anions), ωB97M-V is off by a mean of 0.13 eV (2.7%), but that is too few to judge. It gave no value for 1 more. Its mean signed error is -2.0%, and its largest is 0.22 eV. Its differences between related molecules are 17% off, and 5 of the 5 that are clearly not zero have the right sign. The other methods' mean errors are PBE0-D3(BJ) 11.1% on 14, r²SCAN-D4 15.0% on 14, B2GP-PLYP-D3(BJ) 5.4% on 14, CCSD(T) 1.2% on 14.", "On 16 measured thresholds of dissociative ionisation (of halomethanes, three hydrides and three carbonyls), ωB97M-V is off by a mean of 0.25 eV (2.1%), which passes the limit of 3% that was set beforehand, as do its trends. It had no case like this one, so this counts as unchecked.", "Vertical affinities and the other thresholds have no check of their own."], "check_of_the_search": "120 of these molecules, of up to 25 atoms, were drawn at random and calculated again from other starts, with twice the search. Of 63 main-group ones, 59 kept their ionisation energies and adiabatic affinity within 0.05 eV (about 0.5% of an ionisation energy), and in 1 a value changed by over 0.2 eV or only one search found the ion. Of 57 with a transition metal, 54 kept their ionisation energies and adiabatic affinity within 0.05 eV (about 0.5% of an ionisation energy), and in none a value changed by over 0.2 eV or only one search found the ion.", "check_in_a_second_code": "Psi4 1.11 repeated ωB97M-V's single points for 56 small molecules drawn at random, from its own first guess and with no search for the electronic state. Of 99 adiabatic ionisation energies and affinities, 88 agree within 0.02 eV (about 0.2% of an ionisation energy, or 1% of an affinity), and 9 differ by over 0.1 eV. In 8 of those Psi4's total energies are the higher, as they would be if it stopped in a higher state. The median difference is 0.3 meV. ", "doubts": ["Some of these results are doubtful; see the notes after them."], "ionisation": {"vertical_ionisation_energy": {"eV": {"ωB97M-V": 8.94, "PBE0-D3(BJ)": 8.67, "r²SCAN-D4": 8.46, "B2GP-PLYP-D3(BJ)": 9.85}, "agreement": "They agree on its sign, and span 1.39 eV (16% of ωB97M-V's).", "of_which_eV": {"spin–orbit": -0.01}}, "adiabatic_ionisation_energy": {"eV": {"ωB97M-V": 8.25, "PBE0-D3(BJ)": 8.11, "r²SCAN-D4": 8.11, "B2GP-PLYP-D3(BJ)": 9.06}, "agreement": "They agree on its sign, and span 0.95 eV (12% of ωB97M-V's).", "of_which_eV": {"zero-point": -0.01, "spin–orbit": 0.0}}, "the_ion's_relaxation_from_the_neutral's_structure_in_ωB97M-V_eV": -0.68, "the_orbital_that_is_emptied_in_ωB97M-V": {"percent_on": {"Cu 3d": 50, "O 2p": 27, "C 2p": 17}, "rms_radius_Å": 1.9, "without_that_electron_it_is_a": "doublet"}}, "attachment": {"vertical_electron_affinity": {"eV": {"ωB97M-V": 0.8, "PBE0-D3(BJ)": 0.91, "r²SCAN-D4": 0.95, "B2GP-PLYP-D3(BJ)": 0.7}, "agreement": "They agree on its sign, and span 0.25 eV (31% of ωB97M-V's).", "of_which_eV": {"spin–orbit": 0.0}}, "adiabatic_electron_affinity": {"eV": {"ωB97M-V": 1.36, "PBE0-D3(BJ)": 1.44, "r²SCAN-D4": 1.6, "B2GP-PLYP-D3(BJ)": 1.36}, "agreement": "They agree on its sign, and span 0.24 eV (18% of ωB97M-V's).", "of_which_eV": {"zero-point": 0.09, "spin–orbit": 0.0}}, "anion's_vertical_detachment_energy": {"eV": {"ωB97M-V": 1.77, "PBE0-D3(BJ)": 1.85, "r²SCAN-D4": 1.83, "B2GP-PLYP-D3(BJ)": 1.68}, "agreement": "They agree on its sign, and span 0.17 eV (10% of ωB97M-V's).", "of_which_eV": {"spin–orbit": 0.0}}, "the_ion's_relaxation_from_the_neutral's_structure_in_ωB97M-V_eV": -0.47, "the_extra_electron's_orbital_in_the_relaxed_anion_in_ωB97M-V": {"percent_on": {"C 2p": 60, "O 2p": 30, "F 2p": 5, "beyond the free atoms' filled and partly filled shells": 4}, "rms_radius_Å": 2.0, "without_that_electron_it_is_a": "singlet"}}, "breaking": {"a_threshold_is": "The least energy that an electron has to bring, for two parts at rest in their lowest forms. An ion can appear later than that, since no barrier or rate of breaking is calculated, and attachment happens only at the molecule's resonances, which aren't calculated either. A negative threshold means that the step gives out energy. To break a bond into neutrals or an ion pair, an electron usually has to excite the molecule first, which can take several eV more than the energy given. Only the breaks that are listed were calculated, and another, such as one within a ligand or the loss of H2 or HX, may need less.", "breaks": [{"parts": [{"species": "Cu(vtms)", "name": "(vinyltrimethylsilane)copper", "spins": {"Cu(vtms)": "doublet", "Cu(vtms)⁺": "singlet", "Cu(vtms)⁻": "singlet"}, "in_ωB97M-V_eV": {"adiabatic ionisation energy, to Cu(vtms)⁺ (rearranged)": 5.32, "adiabatic electron affinity, to Cu(vtms)⁻ (as loosely held pieces)": 0.97}, "notes": ["Cu(vtms)⁺ has 1 new Cu–C contact at a bonding distance (2.27 Å).", "Cu(vtms)⁻ has 2 stretched or broken Cu–C bonds (4.19, 5.39 Å). Without the long bonds, its pieces are Cu (Hirshfeld charge -0.80) and C5H12Si (Hirshfeld charge -0.20).", "In the search's def2-SVP, the lowest form with the neutral's bonds is a triplet 0.3 eV higher, which may not be a minimum."]}, {"species": "hfac", "name": "the neutral radical of the hexafluoroacetylacetonato ligand", "spins": {"hfac": "doublet", "hfac⁺": "singlet", "hfac⁻": "singlet"}, "in_ωB97M-V_eV": {"adiabatic ionisation energy, to hfac⁺ (rearranged)": 9.98, "adiabatic electron affinity": 4.0}, "notes": ["hfac⁺ has 1 new C–O contact at a bonding distance (1.57 Å).", "In the search's def2-SVP, the lowest form with the neutral's bonds is a triplet 0.9 eV higher, which may not be a minimum.", "In ωB97M-V the form found of hfac⁺ lies 0.07 eV above CF3C(O)CHCO and CF3⁺, so it's at best metastable, and a loose complex of those would be lower."]}], "thresholds": [{"bond dissociation energy at 0 K": "Cu(hfac)(vtms) → Cu(vtms) + hfac", "eV": {"ωB97M-V": 5.15, "PBE0-D3(BJ)": 5.1, "r²SCAN-D4": 5.37, "B2GP-PLYP-D3(BJ)": 5.52}, "agreement": "They agree on its sign, and span 0.42 eV (8% of ωB97M-V's).", "of_which_eV": {"zero-point": -0.15, "spin–orbit": 0.0}}, {"dissociative ionisation": "e⁻ + Cu(hfac)(vtms) → Cu(vtms)⁺ (rearranged) + hfac + 2 e⁻", "eV": {"ωB97M-V": 10.47, "PBE0-D3(BJ)": 10.51, "r²SCAN-D4": 10.88, "B2GP-PLYP-D3(BJ)": 10.91}, "agreement": "They agree on its sign, and span 0.44 eV (4% of ωB97M-V's).", "of_which_eV": {"zero-point": -0.13, "spin–orbit": 0.0}, "dissociation_energy_of_Cu(hfac)(vtms)⁺_into_these_in_ωB97M-V_eV": 2.22}, {"dissociative ionisation": "e⁻ + Cu(hfac)(vtms) → Cu(vtms) + hfac⁺ (rearranged) + 2 e⁻", "eV": {"ωB97M-V": 15.14, "PBE0-D3(BJ)": 15.15, "r²SCAN-D4": 15.44, "B2GP-PLYP-D3(BJ)": 15.48}, "agreement": "They agree on its sign, and span 0.34 eV (2% of ωB97M-V's).", "of_which_eV": {"zero-point": -0.11, "spin–orbit": 0.0}, "dissociation_energy_of_Cu(hfac)(vtms)⁺_into_these_in_ωB97M-V_eV": 6.88}, {"dissociative attachment": "e⁻ + Cu(hfac)(vtms) → Cu(vtms)⁻ (as loosely held pieces) + hfac", "eV": {"ωB97M-V": 4.18, "PBE0-D3(BJ)": 4.14, "r²SCAN-D4": 4.54, "B2GP-PLYP-D3(BJ)": 4.59}, "agreement": "They agree on its sign, and span 0.45 eV (11% of ωB97M-V's).", "of_which_eV": {"zero-point": -0.16, "spin–orbit": 0.0}, "dissociation_energy_of_Cu(hfac)(vtms)⁻_into_these_in_ωB97M-V_eV": 5.54}, {"dissociative attachment": "e⁻ + Cu(hfac)(vtms) → Cu(vtms) + hfac⁻", "eV": {"ωB97M-V": 1.15, "PBE0-D3(BJ)": 1.12, "r²SCAN-D4": 1.36, "B2GP-PLYP-D3(BJ)": 1.35}, "agreement": "They agree on its sign, and span 0.24 eV (21% of ωB97M-V's).", "of_which_eV": {"zero-point": -0.14, "spin–orbit": 0.0}, "dissociation_energy_of_Cu(hfac)(vtms)⁻_into_these_in_ωB97M-V_eV": 2.51}, {"ion pair": "e⁻ + Cu(hfac)(vtms) → Cu(vtms)⁺ (rearranged) + hfac⁻ + e⁻", "eV": {"ωB97M-V": 6.47, "PBE0-D3(BJ)": 6.53, "r²SCAN-D4": 6.87, "B2GP-PLYP-D3(BJ)": 6.74}, "agreement": "They agree on its sign, and span 0.40 eV (6% of ωB97M-V's).", "of_which_eV": {"zero-point": -0.12, "spin–orbit": 0.0}}]}, {"parts": [{"species": "Cu(hfac)", "name": "(hexafluoroacetylacetonato)copper", "spins": {"Cu(hfac)": "singlet", "Cu(hfac)⁺": "doublet", "Cu(hfac)⁻": "doublet"}, "in_ωB97M-V_eV": {"adiabatic ionisation energy": 8.91, "adiabatic electron affinity": 1.5}}, {"species": "SiMe3(vinyl)", "name": "vinyltrimethylsilane", "spins": {"SiMe3(vinyl)": "singlet", "SiMe3(vinyl)⁺": "doublet"}, "in_ωB97M-V_eV": {"adiabatic ionisation energy": 9.09}, "notes": ["No form of SiMe3(vinyl)⁻ was found that holds its electron and lies less than 1 eV above SiMe3(vinyl), in ωB97X-D3(BJ) and without zero-point energy."]}], "thresholds": [{"bond dissociation energy at 0 K": "Cu(hfac)(vtms) → Cu(hfac) + SiMe3(vinyl)", "eV": {"ωB97M-V": 1.76, "PBE0-D3(BJ)": 1.9, "r²SCAN-D4": 2.26, "B2GP-PLYP-D3(BJ)": 1.98}, "agreement": "They agree on its sign, and span 0.50 eV (28% of ωB97M-V's).", "of_which_eV": {"zero-point": -0.06, "spin–orbit": 0.0}}, {"dissociative ionisation": "e⁻ + Cu(hfac)(vtms) → Cu(hfac)⁺ + SiMe3(vinyl) + 2 e⁻", "eV": {"ωB97M-V": 10.66, "PBE0-D3(BJ)": 10.54, "r²SCAN-D4": 10.64, "B2GP-PLYP-D3(BJ)": 11.58}, "agreement": "They agree on its sign, and span 1.04 eV (10% of ωB97M-V's).", "of_which_eV": {"zero-point": -0.05, "spin–orbit": 0.0}, "dissociation_energy_of_Cu(hfac)(vtms)⁺_into_these_in_ωB97M-V_eV": 2.41}, {"dissociative ionisation": "e⁻ + Cu(hfac)(vtms) → Cu(hfac) + SiMe3(vinyl)⁺ + 2 e⁻", "eV": {"ωB97M-V": 10.84, "PBE0-D3(BJ)": 10.8, "r²SCAN-D4": 11.03, "B2GP-PLYP-D3(BJ)": 11.13}, "agreement": "They agree on its sign, and span 0.33 eV (3% of ωB97M-V's).", "of_which_eV": {"zero-point": -0.14, "spin–orbit": 0.0}, "dissociation_energy_of_Cu(hfac)(vtms)⁺_into_these_in_ωB97M-V_eV": 2.59}, {"dissociative attachment": "e⁻ + Cu(hfac)(vtms) → Cu(hfac)⁻ + SiMe3(vinyl)", "eV": {"ωB97M-V": 0.26, "PBE0-D3(BJ)": 0.34, "r²SCAN-D4": 0.53, "B2GP-PLYP-D3(BJ)": 0.52}, "agreement": "They agree on its sign, and span 0.27 eV (104% of ωB97M-V's).", "of_which_eV": {"zero-point": -0.15, "spin–orbit": 0.0}, "dissociation_energy_of_Cu(hfac)(vtms)⁻_into_these_in_ωB97M-V_eV": 1.61}, {"ion pair": "e⁻ + Cu(hfac)(vtms) → Cu(hfac)⁻ + SiMe3(vinyl)⁺ + e⁻", "eV": {"ωB97M-V": 9.34, "PBE0-D3(BJ)": 9.24, "r²SCAN-D4": 9.3, "B2GP-PLYP-D3(BJ)": 9.67}, "agreement": "They agree on its sign, and span 0.43 eV (5% of ωB97M-V's).", "of_which_eV": {"zero-point": -0.23, "spin–orbit": 0.0}}]}], "notes": ["In ωB97M-V the lowest dissociative ionisation here is e⁻ + Cu(hfac)(vtms) → Cu(vtms)⁺ (rearranged) + hfac + 2 e⁻, at 10.47 eV. Another is lower in r²SCAN-D4.", "Of the thresholds given, the lowest whose ion keeps its own bonds is e⁻ + Cu(hfac)(vtms) → Cu(hfac)⁺ + SiMe3(vinyl) + 2 e⁻, at 10.66 eV.", "In ωB97M-V the lowest dissociative attachment here is e⁻ + Cu(hfac)(vtms) → Cu(hfac)⁻ + SiMe3(vinyl), at 0.26 eV. It's the lowest in the other methods too."]}, "structures": [{"species": "Cu(hfac)(vtms)", "spin": "singlet", "in_ωB97X-D3(BJ)": {"parts": [{"part": "Cu", "count": 1, "Hirshfeld_charge_e": 0.46}, {"part": "hfac", "count": 1, "distances_Å": {"Cu–O": [1.97, 1.97]}, "Hirshfeld_charge_e": -0.46}, {"part": "vtms", "count": 1, "distances_Å": {"Cu–C": [2.018, 2.025]}, "Hirshfeld_charge_e": 0.01}], "angles_degrees": {"O–Cu–O": [94], "O–Cu–vtms": [132, 133]}, "zero_point_energy_eV": 6.103, "atoms_Å": "Cu 0.000 0.000 0.000; F -3.541 2.275 2.003; C -3.462 2.370 0.666; F -3.806 3.624 0.324; F -4.370 1.537 0.135; C -2.040 1.982 0.192; O -1.737 0.799 0.473; C -1.270 2.952 -0.471; C 0.037 2.702 -0.910; C 0.806 3.839 -1.624; F 1.872 4.203 -0.891; F 1.250 3.414 -2.819; F 0.057 4.935 -1.831; O 0.715 1.651 -0.802; H -1.702 3.934 -0.646; C 0.093 -1.966 0.477; C 1.276 -1.559 -0.116; Si 1.633 -1.670 -1.964; C 2.956 -0.424 -2.377; C 2.211 -3.409 -2.346; C 0.052 -1.303 -2.900; H -0.720 -2.404 -0.115; H -0.002 -2.080 1.563; H 2.113 -1.321 0.555; H 2.619 0.595 -2.133; H 3.204 -0.459 -3.450; H 3.880 -0.627 -1.812; H 1.434 -4.149 -2.097; H 3.116 -3.662 -1.771; H 2.451 -3.514 -3.416; H -0.270 -0.260 -2.752; H 0.214 -1.447 -3.981; H -0.774 -1.966 -2.599"}}, {"species": "Cu(hfac)(vtms)⁺", "spin": "doublet", "⟨S²⟩_in_ωB97M-V": 0.75, "spins_relaxed": ["doublet", "quartet"], "starts_relaxed": {"by the learned potential": 30, "by DFT": 4}, "in_ωB97X-D3(BJ)": {"parts": [{"part": "Cu", "count": 1, "Hirshfeld_charge_e": 0.72, "Hirshfeld_spin": 0.64}, {"part": "hfac", "count": 1, "distances_Å": {"Cu–O": [1.864, 1.882]}, "Hirshfeld_charge_e": -0.15, "Hirshfeld_spin": 0.26}, {"part": "vtms", "count": 1, "distances_Å": {"Cu–C": [2.181, 2.325]}, "Hirshfeld_charge_e": 0.43, "Hirshfeld_spin": 0.1}], "angles_degrees": {"O–Cu–O": [95], "O–Cu–vtms": [94, 163]}, "zero_point_energy_eV": 6.096, "atoms_Å": "Cu 0.000 0.000 0.000; F 4.383 1.092 -0.256; C 3.805 0.898 -1.444; F 4.109 -0.329 -1.882; F 4.277 1.795 -2.309; C 2.269 1.010 -1.286; O 1.800 0.172 -0.456; C 1.552 1.951 -2.028; C 0.165 2.046 -1.909; C -0.621 3.071 -2.764; F 0.194 3.829 -3.497; F -1.448 2.408 -3.579; F -1.341 3.858 -1.960; O -0.596 1.359 -1.158; H 2.079 2.612 -2.712; C -1.666 0.368 1.579; C -2.017 -0.543 0.629; Si -1.477 -2.373 0.722; C -2.084 -3.249 -0.791; C -2.051 -3.086 2.333; C 0.422 -2.283 0.702; H -2.028 1.404 1.563; H -1.050 0.086 2.446; H -2.684 -0.189 -0.168; H -3.184 -3.284 -0.808; H -1.745 -2.753 -1.714; H -1.718 -4.288 -0.812; H -1.639 -2.538 3.195; H -1.733 -4.137 2.417; H -3.149 -3.058 2.403; H 0.895 -2.230 -0.293; H 0.754 -3.253 1.111; H 0.909 -1.559 1.389"}}, {"species": "Cu(hfac)(vtms)⁻", "spin": "doublet", "⟨S²⟩_in_ωB97M-V": 0.78, "starts_relaxed": {"by the learned potential": 26, "by DFT": 3}, "in_ωB97X-D3(BJ)": {"parts": [{"part": "Cu", "count": 1, "Hirshfeld_charge_e": 0.51, "Hirshfeld_spin": 0.02}, {"part": "hfac", "count": 1, "distances_Å": {"Cu–O": [1.915, 1.921]}, "Hirshfeld_charge_e": -1.27, "Hirshfeld_spin": 0.98}, {"part": "vtms", "count": 1, "distances_Å": {"Cu–C": [1.988, 1.99]}, "Hirshfeld_charge_e": -0.24, "Hirshfeld_spin": 0.0}], "angles_degrees": {"O–Cu–O": [103], "O–Cu–vtms": [128, 129]}, "zero_point_energy_eV": 6.009, "atoms_Å": "Cu 0.000 0.000 0.000; F -3.669 2.245 1.808; C -3.455 2.256 0.460; F -3.834 3.490 0.035; F -4.377 1.388 -0.047; C -2.043 1.885 0.091; O -1.716 0.679 0.510; C -1.255 2.793 -0.630; C 0.071 2.588 -1.031; C 0.793 3.653 -1.810; F 1.901 4.124 -1.165; F 1.260 3.196 -3.010; F 0.037 4.743 -2.095; O 0.830 1.530 -0.812; H -1.715 3.742 -0.903; C 0.059 -1.943 0.424; C 1.246 -1.538 -0.192; Si 1.550 -1.579 -2.035; C 2.920 -0.382 -2.451; C 2.067 -3.325 -2.533; C -0.018 -1.142 -2.961; H -0.764 -2.381 -0.154; H -0.003 -2.097 1.508; H 2.108 -1.337 0.459; H 2.606 0.627 -2.140; H 3.129 -0.375 -3.533; H 3.852 -0.643 -1.923; H 1.273 -4.052 -2.296; H 2.979 -3.635 -1.995; H 2.274 -3.385 -3.615; H -0.279 -0.086 -2.785; H 0.122 -1.288 -4.045; H -0.871 -1.762 -2.643"}}], "notes_on_the_results": {"doubts": ["The double hybrid lies 0.92 eV outside the other functionals' range for the vertical ionisation energy (and over 0.6 eV for the adiabatic ionisation energy and 1 threshold). Either side may be wrong, as where one determinant describes a species badly."]}, "run_times": ["ωB97X-D3(BJ) relaxations of a neutral species, with its vibrations, and its single points in four functionals and with spin–orbit coupling, and its ions at that structure, its Hartree–Fock orbitals and its dipole in small fields, in PySCF (33 atoms): 5,103 s on 32 vCPUs (AMD EPYC).", "search over the ions' shapes, conformers and spins, with the learned potential OrbMol-v2, 5 runs (14 to 33 atoms): 43 to 164 s each on 4 vCPUs (AMD EPYC, Intel Xeon).", "ωB97X-D3(BJ) relaxations of a cation, with its vibrations, and its single points in four functionals and with spin–orbit coupling, in PySCF (33 atoms): 5,523 s on 32 vCPUs (AMD EPYC).", "ωB97X-D3(BJ) relaxations of an anion, with its vibrations, and its single points in four functionals and with spin–orbit coupling, in PySCF (33 atoms): 9,066 s on 32 vCPUs (AMD EPYC).", "ωB97X-D3(BJ) relaxations of a neutral species, with its vibrations, and its single points in four functionals and with spin–orbit coupling, and its ions at that structure, its Hartree–Fock orbitals and its dipole in small fields, in PySCF, 2 runs (18 to 19 atoms): 507 to 1,921 s each on 8 vCPUs (AMD EPYC).", "ωB97X-D3(BJ) relaxations of a cation, with its vibrations, and its single points in four functionals and with spin–orbit coupling, in PySCF, 2 runs (18 to 19 atoms): 427 to 990 s each on 8 vCPUs (AMD EPYC, Intel Xeon).", "ωB97X-D3(BJ) relaxations of an anion, with its vibrations, and its single points in four functionals and with spin–orbit coupling, in PySCF (19 atoms): 2,265 s on 8 vCPUs (AMD EPYC).", "ωB97X-D3(BJ) relaxations of a neutral species, with its vibrations, and its single points in four functionals and with spin–orbit coupling, and its ions at that structure, its Hartree–Fock orbitals and its dipole in small fields, in PySCF, 2 runs (14 to 15 atoms): 1,378 to 1,497 s each on 16 vCPUs (AMD EPYC).", "ωB97X-D3(BJ) relaxations of a cation, with its vibrations, and its single points in four functionals and with spin–orbit coupling, in PySCF, 2 runs (14 to 15 atoms): 1,197 to 2,640 s each on 16 vCPUs (AMD EPYC).", "ωB97X-D3(BJ) relaxations of an anion, with its vibrations, and its single points in four functionals and with spin–orbit coupling, in PySCF, 2 runs (14 to 15 atoms): 806 to 2,122 s each on 16 vCPUs (AMD EPYC).", "ωB97X-D3(BJ) relaxations of an anion, in PySCF (18 atoms): 244 s on 8 vCPUs (AMD EPYC)."]}